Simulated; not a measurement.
{"formula": "Ag2SnSiS4", "space_group": "Pmn2_1", "property": "spin–orbit splittings at the band edges", "method": {"name": "r²SCAN with spin–orbit coupling", "program": "dft", "known_error": "In our tests on 11 semiconductors with no atom heavier than tellurium, r²SCAN's split-off energies were typically 5% under the measured ones (in Carrier and Wei, arXiv:cond-mat/0403409), while its gaps are usually too narrow, and its spin splittings have had only one test against measurement (Sakano et al., arXiv:1205.3005)."}, "notes": ["The bands, and so the gap, were made self-consistent with spin–orbit coupling, with no atom moved.", "Coordinates of k are in the reciprocal axes of the conventional cell.", "The remaining notes are on the crystal's structure and ground state.", "r²SCAN puts Cu's and Ag's filled d levels too high, so such a compound's gap is typically 0.6 to 1.1 eV too narrow, and can close."], "values": {"r²SCAN_gap_without_the_coupling_eV": 1.99, "r²SCAN_gap_with_the_coupling_eV": 1.95, "valence_top_at": "near k = (0.46, 0.5, 0)", "conduction_bottom_at": "near k = (0, 0.44, 0.4)", "valence_spin_splitting_meV": 15, "conduction_spin_splitting_meV": 35}, "structure": {"cell": {"a": 9.064, "b": 6.502, "c": 6.184}, "sites": [["Ag", "4b", 0.2521, 0.2034, 0], ["Sn", "2a", 0, 0.2665, 0.4628], ["Si", "2a", 0, 0.6645, 1.0016], ["S", "2a", 0, 0.3521, 0.8879], ["S", "2a", 0, 0.6562, 0.3525], ["S", "4b", 0.1954, 0.8149, 0.9045]], "relaxed_in": "r²SCAN", "starting_structure": "a calculated one from the Alexandria database"}, "ground_state": {"method": "r²SCAN", "program": "dft", "energy_above_hull_meV_per_atom": 11, "magnetic_order": "none"}, "notes_on_the_results": {"notes": ["Without the coupling, neither edge is a threefold level that lies clear of the other bands, so no split-off energy is given.", "Spins at the valence edge: the band's two branches lie 15 meV apart. The edge lies 0.029 Å⁻¹ from the zone-boundary point k = (0.5, 0.5, 0), where time reversal makes them meet, and 5.9 meV higher than the band there. At that point another level lies only 13 meV away, so no one linear coefficient describes it. In the directions that were tried, a step of 0.004 Å⁻¹ parts the two levels nearest the gap as an α of up to 0.66 eV Å would, which doesn't count.", "Spins at the conduction edge: the band's two branches lie 35 meV apart. The edge lies 0.122 Å⁻¹ from the zone-boundary point k = (0, 0.5, 0.5), where time reversal makes them meet, and 142 meV lower than the band there. That is more than the splitting, so the edge has been moved by something else, and no linear coefficient describes it."]}, "run_times": {"this_property": ["r²SCAN+SOC single point with band energies (16 atoms, 24 k-points, with a search for the band edges over many further k-points): 1.8 min on 16 vCPUs (AMD EPYC)."]}}